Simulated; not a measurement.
{"formula": "KSi2BO6", "space_group": "P2_12_12_1", "property": "Pockels effect", "method": {"name": "r²SCAN perturbation theory for χ⁽²⁾, the Raman tensors, the Born charges and the vibrations at Γ, in a clamped cell at 0 K and at low optical frequency", "program": "The DFT code, with our own scripts for combining those by Veithen, Gonze and Ghosez's formula", "known_error": "In our tests on ten bulk crystals with gaps over 1.5 eV in r²SCAN, a main entry was typically 16% from the measured one and 0.6 to 1.3 times it, but three or four times off against films of AlN and GaN, and other entries were rougher."}, "notes": ["r is in Voigt's notation, with x, y and z along a, b and c. Symmetry gives the entries that aren't listed, and all change sign in the inverted crystal.", "Each largest value is over all polarisations of the light and directions of the field. The field's sense, which isn't given, is the one that makes r positive, and its parts' signs follow that.", "A field E changes the refractive index n by −n³rE/2.", "The remaining notes are on the crystal's structure and ground state.", "The gap in r²SCAN is typically 20 to 30% too narrow, by our tests."], "values": {"largest_r_pm_per_V": 0.26, "largest_n3r_pm_per_V": 1.01, "largest_n3r_over_the_permittivity_along_the_field_pm_per_V": 0.18, "of_the_largest_r": {"light_polarised": "at θ = 45° from z and φ = 0° from x", "field": "along b", "electrons_part_pm_per_V": 0.1, "ions_part_pm_per_V": 0.17, "clamped_permittivity_along_the_field": 5.61, "vibrations_that_give_most": [{"frequency_cm-1": 149, "part_pm_per_V": 0.13, "kinetic_energy": "61% on K and 32% on O"}, {"frequency_cm-1": 91, "part_pm_per_V": 0.09, "kinetic_energy": "78% on K and 15% on O"}]}, "of_the_largest_n3r_over_the_permittivity": {"light_polarised": "at θ = 45° from z and φ = 15° from x", "field": "at θ = 85° from z and φ = 76° from x", "refractive_index": 1.566, "r_pm_per_V": 0.26, "electrons_part_pm_per_V": 0.1, "ions_part_pm_per_V": 0.17, "clamped_permittivity_along_the_field": 5.61, "vibrations_that_give_most": [{"frequency_cm-1": 149, "part_pm_per_V": 0.12, "kinetic_energy": "61% on K and 32% on O"}, {"frequency_cm-1": 91, "part_pm_per_V": 0.08, "kinetic_energy": "78% on K and 15% on O"}]}, "r_pm_per_V": {"r52": 0.26, "r41": 0.24, "r63": 0.11}, "electrons_parts_pm_per_V": {"r52": 0.1, "r41": 0.1, "r63": 0.1}, "ions_parts_pm_per_V": {"r52": 0.17, "r41": 0.14, "r63": 0.01}, "refractive_indices_for_light_polarised": {"along a": 1.566, "along b": 1.565, "along c": 1.566}}, "measured": ["Measured: refractive index 1.563 (at 589 nm, middle principal value, immersion).", "Measured: refractive index 1.561 (at 589 nm, least principal value, immersion).", "Measured: refractive index 1.564 (at 589 nm, greatest principal value, immersion)."], "structure": {"cell": {"a": 4.705, "b": 9.96, "c": 10.445}, "sites": [["K", "4a", 0.2004, 0.0332, 0.3112], ["Si", "4a", 0.2134, 0.3915, 0.4349], ["Si", "4a", 0.2339, 0.3016, 0.9244], ["B", "4a", 0.2101, 0.2315, 0.6572], ["O", "4a", 0.0136, 0.3043, 0.3408], ["O", "4a", 0.0245, 0.8046, 0.472], ["O", "4a", 0.0454, 0.12, 0.6035], ["O", "4a", 0.1117, 0.255, 0.7891], ["O", "4a", 0.1234, 0.5502, 0.4197], ["O", "4a", 0.1663, 0.357, 0.5851]], "relaxed_in": "r²SCAN", "starting_structure": "a measured one from the Crystallography Open Database"}, "ground_state": {"method": "r²SCAN", "program": "dft", "energy_above_hull_meV_per_atom": 0, "magnetic_order": "none"}, "notes_on_the_results": {"notes": ["The electrons' response keeps r²SCAN's own gap, which is about 6.2 eV on its k-mesh, though a mesh can miss the band edges. The cell is clamped, as above its acoustic resonances, so the part that a piezoelectric strain adds is left out.", "The product n³r is largest for about the same light and field as r."]}, "run_times": {"this_property": ["r²SCAN DFPT Raman tensors and χ⁽²⁾ with their ground state (40 atoms, 16 k-points, further k-points of its own for the field's response): 81 s on 16 vCPUs (AMD EPYC).", "r²SCAN DFPT Γ-point phonons, permittivity and Born charges with their ground state (40 atoms, 24 k-points, further k-points of its own for the field's response): 3.1 min on 16 vCPUs (Intel Xeon).", "Together these used 71 vCPU-minutes."]}}